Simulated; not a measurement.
{"formula": "C15H11Cl2NOS", "space_group": "P-1", "property": "effective masses", "method": {"name": "r²SCAN+rVV10 without spin–orbit coupling or phonons, as the bare bands' conductivity masses, averaged over each edge's carriers at 300 K", "program": "The DFT code and BoltzTraP2 26.3.1"}, "notes": ["A carrier's mass is the harmonic mean over directions.", "The distance to the next band is the least at one k-point, among the states within 0.1 eV of the edge.", "Values are capped at 50 mₑ. A heavier mass is only rough, and the interpolation's noise can make it far too light.", "Coordinates of k are in the reciprocal axes of the conventional cell.", "The remaining notes are on the crystal's structure and ground state.", "In a crystal of molecules, the gap in r²SCAN+rVV10 was typically 35 to 45% narrower than by G₀W₀ in our tests."], "structure": {"cell": {"a": 7.839, "b": 9.226, "c": 9.85, "alpha": 89.14, "beta": 76.49, "gamma": 73.07}, "sites": [["C", "2i", 0.0124, 0.1909, 0.2909], ["C", "2i", 0.0688, 0.709, 0.9308], ["C", "2i", 0.0919, 0.7448, 0.0611], ["C", "2i", 0.1535, 0.5625, 0.87], ["C", "2i", 0.183, 0.7853, 0.6302], ["C", "2i", 0.1947, 0.6342, 0.131], ["C", "2i", 0.205, 0.0798, 0.0665], ["C", "2i", 0.2571, 0.4515, 0.9392], ["C", "2i", 0.259, 0.6827, 0.5145], ["C", "2i", 0.2755, 0.4883, 0.07], ["C", "2i", 0.2864, 0.8709, 0.668], ["C", "2i", 0.3098, 0.9826, 0.1622], ["C", "2i", 0.437, 0.665, 0.4359], ["C", "2i", 0.4643, 0.8535, 0.5919], ["C", "2i", 0.4622, 0.2496, 0.5232], ["H", "2i", 0.028, 0.8578, 0.1099], ["H", "2i", 0.0637, 0.2809, 0.3217], ["H", "2i", 0.1362, 0.5319, 0.7697], ["H", "2i", 0.1793, 0.6149, 0.4854], ["H", "2i", 0.2108, 0.6625, 0.2327], ["H", "2i", 0.2291, 0.9515, 0.7575], ["H", "2i", 0.3169, 0.3365, 0.8933], ["H", "2i", 0.3542, 0.8645, 0.1226], ["H", "2i", 0.4328, 0.0167, 0.1597], ["H", "2i", 0.4531, 0.0812, 0.3802], ["H", "2i", 0.4971, 0.5837, 0.3469], ["O", "2i", 0.2631, 0.0709, 0.9398], ["N", "2i", 0.0421, 0.1797, 0.1383], ["S", "2i", 0.1549, 0.0074, 0.3329], ["Cl", "2i", 0.2373, 0.2719, 0.6161], ["Cl", "2i", 0.3999, 0.3499, 0.1609]], "relaxed_in": "r²SCAN+rVV10", "starting_structure": "a measured one from the Crystallography Open Database"}, "values": {"electron_mass_mₑ": 4.2, "electron_masses_by_direction_mₑ": {"at 18° from c": 2.4, "at 25° from [1−10]": 5.0, "at 6° from [110]": 9.8}, "electron_density_of_states_mass_mₑ": 4.8, "effective_density_of_conduction_states_at_300_K_per_cm3": 2.7e+20, "conduction_bottom_at": "near k = (0.31, 0.5, 0.05)", "distance_to_the_next_conduction_band_eV": 0.04, "hole_mass_mₑ": 9.0, "hole_masses_by_direction_mₑ": {"at 9° from [10−1]": 4.3, "at 24° from [1−11]": 13, "at 18° from [011]": "over 50"}, "hole_density_of_states_mass_mₑ": 10, "effective_density_of_valence_states_at_300_K_per_cm3": 8e+20, "valence_top_at": "zone-boundary point k = (0.5, 0, 0)", "distance_to_the_next_valence_band_eV": 0.0}, "ground_state": {"method": "r²SCAN+rVV10", "program": "dft", "energy_above_hull_meV_per_atom": 249, "magnetic_order": "none"}, "notes_on_the_results": {"notes": ["Holes, whose edge lies at the zone-boundary point k = (0.5, 0, 0): 4.27 mₑ at 9° from [10−1], 12.6 at 24° from [1−11] and 52 at 18° from [011], with a harmonic mean of 9.01. Their density-of-states mass, with all bands and valleys, is 10.0 mₑ. At the edge's own wavevector, the next band lies 0.12 eV lower. Among the states within 0.1 eV of the edge, that vertical distance falls to zero.", "The remaining notes are on the crystal's structure and ground state.", "Its volume ends 6% smaller than in the measured structure from which it began. The calculation leaves out thermal and zero-point expansion."], "on_the_method": {"known_error": "We have no test on crystals of molecules or on bands as narrow as its electrons' and holes', whose masses depend strongly on the functional, and whose real carriers often hop as small polarons."}}, "run_times": {"this_property": ["r²SCAN+rVV10 single point with band energies, 5 runs (62 atoms, 18 k-points): from 19 s (bands at 46 k-points) to 84 s (bands at 320 k-points) on 16 vCPUs, summing to 4.0 min.", "BoltzTraP2, band interpolation and Boltzmann transport (62 atoms, 10 bands, 418 irreducible k-points): 5 s on 4 vCPUs (AMD EPYC).", "Together these used 64 vCPU-minutes."]}}